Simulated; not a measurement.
{"series": "Knocking Cl, kicked with any ligands of its own, off bare amorphous InGaZnO₄, along the normal, after a modification (added HCl)", "what_changes": "the coverage, and with it the site", "about": "These values are gathered from the members' own records, and the series may have further members that aren't given here. A pair of members is compared in the methods that have both. The methods disagree on it if two put it in opposite orders, each by more than any stated margin, and it's otherwise too close to tell if one is within that margin. Signs are counted likewise. A percentage is null where the mean size is within the margin. Agreement between methods doesn't show that they're right.", "quantities": [{"quantity": "the least kick that takes it off, in eV", "methods_and_checks": ["Molecular dynamics in r²SCAN in VASP, on few k-points, with each threshold found to within 3%. Where surfaces are compared, each has one site, chosen for its few bonds to the host, and beside a foreign atom if any is. It needn't be the easiest site. A group's atoms all get the same velocity, and the threshold for a recoil of just one of them could be quite different. A sample was searched again in other functionals. Three thresholds in r²SCAN were checked against electron-beam damage. A threshold's largest part is the energy to free an atom, which was checked by 24 elements' cohesive energies, without zero-point or spin–orbit terms. In r²SCAN those are a mean of 0.36 eV (6%) off, and the differences between elements 0.51 eV (25%), of which 94% have the right sign. The three thresholds meet the marks that were set beforehand, and those differences miss theirs, of 20%. Neither check has a surface of this sort, so it's unchecked."], "members": [{"member": "1 in the cell, or 0.9 per nm²: Cl from atom 93, with 2 bonds to Zn", "note": "Its own record lists doubts.", "r²SCAN": 4.74}, {"member": "2 in the cell, or 1.7 per nm²: Cl from atom 79, with 1 bond to Ga", "r²SCAN": 5.09}, {"member": "4 in the cell, or 3.4 per nm²: Cl from atom 97, with 1 bond to In", "note": "Its own record lists doubts.", "r²SCAN": 4.7}]}, {"quantity": "the frozen removal energy, in eV", "methods_and_checks": ["In VASP, on few k-points. The energy to take the kicked atoms far away with every atom frozen, theirs and the slab's, as single points on the r²SCAN structure. The slab and the free atoms are each neutral, and each the lowest that a few starting spins led to. The other methods start from r²SCAN's electronic states, and only rVV10 has long-range dispersion. Nothing relaxes, so it's more than a desorption energy. It can't be measured."], "members": [{"member": "1 in the cell, or 0.9 per nm²: Cl from atom 93, with 2 bonds to Zn", "note": "Its own record lists doubts.", "r²SCAN": 4.67, "r²SCAN+rVV10": 4.77, "PBEsol": 4.57, "RPBE": 4.02, "HSE06": 4.66}, {"member": "2 in the cell, or 1.7 per nm²: Cl from atom 79, with 1 bond to Ga", "r²SCAN": 4.35, "r²SCAN+rVV10": 4.45, "PBEsol": 4.44, "RPBE": 3.95, "HSE06": 4.39}, {"member": "4 in the cell, or 3.4 per nm²: Cl from atom 97, with 1 bond to In", "note": "Its own record lists doubts.", "r²SCAN": 4.05, "r²SCAN+rVV10": 4.15, "PBEsol": 4.01, "RPBE": 3.6, "HSE06": 4.06}], "agreement": {"margin": 0.1, "all methods": {"on_each_member's_sign": {"agree": 3, "disagree": 0}, "on_each_pair's_order": {"agree": 2, "disagree": 0, "too_close_to_tell": 1}}, "r²SCAN+rVV10 against r²SCAN": {"on_each_member's_sign": {"agree": 3, "disagree": 0}, "on_each_pair's_order": {"agree": 3, "disagree": 0}, "mean_difference": 0.1, "mean_absolute_difference_as_percent_of_the_mean_size": 2.3, "mean_absolute_difference_in_changes_between_members_as_percent_of_their_mean_size": 0.0}, "PBEsol against r²SCAN": {"on_each_member's_sign": {"agree": 3, "disagree": 0}, "on_each_pair's_order": {"agree": 3, "disagree": 0}, "mean_difference": -0.0167, "mean_absolute_difference_as_percent_of_the_mean_size": 1.8, "mean_absolute_difference_in_changes_between_members_as_percent_of_their_mean_size": 30.6}, "RPBE against r²SCAN": {"on_each_member's_sign": {"agree": 3, "disagree": 0}, "on_each_pair's_order": {"agree": 2, "disagree": 0, "too_close_to_tell": 1}, "mean_difference": -0.5, "mean_absolute_difference_as_percent_of_the_mean_size": 11.5, "mean_absolute_difference_in_changes_between_members_as_percent_of_their_mean_size": 40.3}, "HSE06 against r²SCAN": {"on_each_member's_sign": {"agree": 3, "disagree": 0}, "on_each_pair's_order": {"agree": 3, "disagree": 0}, "mean_difference": 0.0133, "mean_absolute_difference_as_percent_of_the_mean_size": 0.5, "mean_absolute_difference_in_changes_between_members_as_percent_of_their_mean_size": 8.1}}}]}